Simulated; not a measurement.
{"series": "Binding of L, with a charge of −1, to give Cd(II) with 4 × L, at a net charge of −2", "what_changes": "the ligand L", "about": "These values are gathered from the members' own records, and the series may have further members that aren't given here. A pair of members is compared in the methods that have both. The methods disagree on it if two put it in opposite orders, each by more than any stated margin, and it's otherwise too close to tell if one is within that margin. Signs are counted likewise. A percentage is null where the mean size is within the margin. Agreement between methods doesn't show that they're right.", "quantities": [{"quantity": "log₁₀ K of binding, with 12 outer waters", "methods_and_checks": ["Single points in def2-TZVPD and SMD water, with any CCSD(T) in a local approximation (DLPNO) and near its basis limit, on B3LYP-D4's structures and vibrations of the lowest forms that a learned potential proposed, at 25 °C. Any CCSD(T) has ωB97M-V's outer waters. All methods share their arrangements, which scatter by about 6 kJ/mol a solute, so small differences between members may be chance. Against 553 binding constants that were measured, or follow from measured constants, ωB97M-V's values with 12 outer waters were 2.5 powers of ten off on average (50% of their mean size), with a mean error of +1.8. The other methods' average misses were: PBE0-D3(BJ) 3.3, r²SCAN-D4 2.9, CCSD(T) 2.5 (on 131). Between like-charged cases that differ only in the ion or the ligand, the 2741 changes were off by 67% of their measured mean size, and 92% of the 1754 of a power of ten or more had the right sign. Within one oxidation state, the 2708 changes were off by 67% of their measured mean size, and 92% of the 1736 of a power of ten or more had the right sign. The check of ωB97M-V, whose marks were 2 powers of ten, 50% and 85%, was missed."], "members": [{"member": "chloride, as Cl⁻", "note": "[CdCl₃(H₂O)₃]⁻ + Cl⁻ ⇌ [CdCl₄]²⁻ + 3 H₂O.", "ωB97M-V": -1.9, "PBE0-D3(BJ)": 0.9, "r²SCAN-D4": -3.3, "CCSD(T)": 0.6}, {"member": "fluoride, as F⁻", "note": "[CdF₃(H₂O)₃]⁻ + F⁻ ⇌ [CdF₄(H₂O)₂]²⁻ + H₂O.", "ωB97M-V": -3.2, "PBE0-D3(BJ)": -3.7, "r²SCAN-D4": -3.1}], "agreement": {"margin": 0.5, "all methods": {"on_each_member's_sign": {"agree": 1, "disagree": 1}, "on_each_pair's_order": {"agree": 0, "disagree": 0, "too_close_to_tell": 1}}, "PBE0-D3(BJ) against ωB97M-V": {"on_each_member's_sign": {"agree": 1, "disagree": 1}, "on_each_pair's_order": {"agree": 1, "disagree": 0}, "mean_difference": 1.15, "mean_absolute_difference_as_percent_of_the_mean_size": 64.7, "mean_absolute_difference_in_changes_between_members_as_percent_of_their_mean_size": 253.8}, "r²SCAN-D4 against ωB97M-V": {"on_each_member's_sign": {"agree": 2, "disagree": 0}, "on_each_pair's_order": {"agree": 0, "disagree": 0, "too_close_to_tell": 1}, "mean_difference": -0.65, "mean_absolute_difference_as_percent_of_the_mean_size": 29.4, "mean_absolute_difference_in_changes_between_members_as_percent_of_their_mean_size": 115.4}}}, {"quantity": "log₁₀ K of binding, with no outer waters", "methods_and_checks": ["Single points in def2-TZVPD and SMD water, with any CCSD(T) in a local approximation (DLPNO) and near its basis limit, on B3LYP-D4's structures and vibrations of the lowest forms that a learned potential proposed, at 25 °C. Each species' form was chosen by ωB97M-V, allowing for outer waters, and so needn't be its lowest without them, or in another method. Against 553 binding constants that were measured, or follow from measured constants, ωB97M-V's values with no outer waters were 9.3 powers of ten off on average (185% of their mean size), with a mean error of +9.3. The other methods' average misses were: PBE0-D3(BJ) 10.0, r²SCAN-D4 10.1, LC-ωPBE-D3(BJ) 10.4, CCSD(T) 9.1 (on 188). Between like-charged cases that differ only in the ion or the ligand, the 2741 changes were off by 121% of their measured mean size, and 93% of the 1754 of a power of ten or more had the right sign. Within one oxidation state, the 2708 changes were off by 120% of their measured mean size, and 93% of the 1736 of a power of ten or more had the right sign. The check of ωB97M-V, whose marks were 2 powers of ten, 50% and 85%, was missed."], "members": [{"member": "chloride, as Cl⁻", "note": "[CdCl₃(H₂O)₃]⁻ + Cl⁻ ⇌ [CdCl₄]²⁻ + 3 H₂O.", "ωB97M-V": 9.9, "PBE0-D3(BJ)": 11.6, "r²SCAN-D4": 9.5, "LC-ωPBE-D3(BJ)": 12.0, "CCSD(T)": 12.4}, {"member": "fluoride, as F⁻", "note": "[CdF₃(H₂O)₂]⁻ + F⁻ ⇌ [CdF₄]²⁻ + 2 H₂O.", "ωB97M-V": 8.2, "PBE0-D3(BJ)": 8.4, "r²SCAN-D4": 8.0, "LC-ωPBE-D3(BJ)": 8.7, "CCSD(T)": 9.5}], "agreement": {"margin": 0.5, "all methods": {"on_each_member's_sign": {"agree": 2, "disagree": 0}, "on_each_pair's_order": {"agree": 1, "disagree": 0}}, "PBE0-D3(BJ) against ωB97M-V": {"on_each_member's_sign": {"agree": 2, "disagree": 0}, "on_each_pair's_order": {"agree": 1, "disagree": 0}, "mean_difference": 0.95, "mean_absolute_difference_as_percent_of_the_mean_size": 10.5, "mean_absolute_difference_in_changes_between_members_as_percent_of_their_mean_size": 88.2}, "r²SCAN-D4 against ωB97M-V": {"on_each_member's_sign": {"agree": 2, "disagree": 0}, "on_each_pair's_order": {"agree": 1, "disagree": 0}, "mean_difference": -0.3, "mean_absolute_difference_as_percent_of_the_mean_size": 3.3, "mean_absolute_difference_in_changes_between_members_as_percent_of_their_mean_size": 11.8}, "LC-ωPBE-D3(BJ) against ωB97M-V": {"on_each_member's_sign": {"agree": 2, "disagree": 0}, "on_each_pair's_order": {"agree": 1, "disagree": 0}, "mean_difference": 1.3, "mean_absolute_difference_as_percent_of_the_mean_size": 14.4, "mean_absolute_difference_in_changes_between_members_as_percent_of_their_mean_size": 94.1}, "CCSD(T) against ωB97M-V": {"on_each_member's_sign": {"agree": 2, "disagree": 0}, "on_each_pair's_order": {"agree": 1, "disagree": 0}, "mean_difference": 1.9, "mean_absolute_difference_as_percent_of_the_mean_size": 21.0, "mean_absolute_difference_in_changes_between_members_as_percent_of_their_mean_size": 70.6}}}, {"quantity": "the product's shortest bond from the centre to that ligand, in Å", "methods_and_checks": ["B3LYP-D4 in C-PCM water, with no outer waters. Each species' form was chosen by ωB97M-V, allowing for outer waters, and so needn't be its lowest without them, or in another method."], "members": [{"member": "chloride, as Cl⁻", "note": "In [CdCl₄]²⁻.", "B3LYP-D4": 2.521}, {"member": "fluoride, as F⁻", "note": "In [CdF₄]²⁻.", "B3LYP-D4": 2.152}]}]}